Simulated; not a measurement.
{"formula": "Ba2RhTaO6", "space_group": "P6_3/mmc", "property": "relaxed structure and formation energy", "method": {"name": "r²SCAN", "program": "dft", "known_error": "On oxides and halides in our tests, it missed measured formation enthalpies by 0.07 eV per atom and volumes by 1% on average. Its competing phases and elements may have used any of our builds. Put on one zero, their energies agreed within 0.13 meV per atom in nine of ten, but about one magnetic run in fifty ended in another state."}, "notes": ["A learned potential took the relaxation's first steps, and DFT finished it. No distortion of lower symmetry was looked for, except any that an order of spins or orbitals brings, so the crystal may be unstable against one.", "The values with spin–orbit coupling rest on a further run, with no atom moved. All the others leave it out.", "The hull is built from a list of measured and predicted phases of these elements, in the same method. Most of those were relaxed by a learned potential and then loosely by DFT, which in a few left the potential's cell as it was.", "In our tests the cohesive energies of 22 transition metals missed by 0.4 eV per atom on average, and a compound carries its elements' errors in proportion.", "A label such as Ba1 counts that element's sites, in the structure's order.", "The formation energy is relative to bcc Ba, fcc Rh, bcc Ta and O₂ molecules.", "Our list of phases has no other structure of this formula, so none was compared.", "In our tests on compounds of Rh, Ir, Pd, Pt or Au with oxygen or a halogen, the gap in r²SCAN was typically 30 to 50% narrower than HSE06's, which may itself be too wide."], "structure": {"cell": {"a": 5.759, "c": 19.156}, "sites": [["Ba", "2a", 0, 0, 0], ["Ba", "2c", "1/3", "2/3", 0.25], ["Ba", "4f", "1/3", "2/3", 0.6399], ["Rh", "4e", 0, 0, 0.1795], ["Ta", "4f", "1/3", "2/3", 0.0627], ["O", "6g", 0.5, 0, 0], ["O", "6h", 0.8487, 0.6974, 0.25], ["O", "12k", 0.1716, 0.3432, 0.1186]], "relaxed_in": "r²SCAN", "before_relaxation": {"source": "a guess, made by putting other elements into another crystal's structure, and relaxing or resizing it with learned potentials", "space_group": "P6_3/mmc", "cell": {"a": 5.768, "c": 19.108}, "sites": [["Ba", "2a", 0, 0, 0], ["Ba", "2c", "1/3", "2/3", 0.25], ["Ba", "4f", "1/3", "2/3", 0.6397], ["Rh", "4e", 0, 0, 0.1799], ["Ta", "4f", "1/3", "2/3", 0.0627], ["O", "6g", 0.5, 0, 0], ["O", "6h", 0.8489, 0.6978, 0.25], ["O", "12k", 0.1718, 0.3436, 0.1187]]}}, "values": {"formation_energy_eV_per_atom": -2.753, "energy_above_hull_meV_per_atom": 0, "cohesive_energy_eV_per_atom": 6.2, "band_gap_eV": 2.27, "gap_is_direct": true, "least_direct_gap_eV": 2.27, "density_g_per_cm3": 7.9, "volume_Å3_per_atom": 13.76, "magnetic_order": "none", "formation_energy_with_spin_orbit_eV_per_atom": -2.753, "band_gap_with_spin_orbit_eV": 2.22, "least_direct_gap_with_spin_orbit_eV": 2.22, "dimensions_of_bonding": 3, "is_polar": false, "nearest_neighbours_Å": {"Ta–O": 1.94, "Rh–O": 2.03, "Ba–O": 2.78}, "neighbours": {"Ba1": "12 O (6 at 2.85 and 6 at 2.88 Å) [BaO₁₂ cuboctahedron]", "Ba2 and Ba3": "12 O at 2.78 to 3.15 Å", "Rh": "6 O (3 at 2.03 and 3 at 2.07 Å) [RhO₆ octahedron, angles 80 to 94°]", "Ta": "6 O (3 at 1.94 and 3 at 2.05 Å) [TaO₆ octahedron]", "O1": "2 Ta at 2.05 Å (180° apart) and 4 Ba (2 at 2.88 and 2 at 3.15 Å)", "O2": "2 Rh at 2.03 Å (84° apart) and 4 Ba (2 at 2.78 and 2 at 2.88 Å)", "O3": "1 Ta at 1.94 Å, 1 Rh at 2.07 Å (Ta–O–Rh 179°) and 4 Ba (1 at 2.85, 2 at 2.91 and 1 at 2.99 Å)"}, "shortest_distances_of_other_pairs_Å": {"Rh–Rh": 2.7, "Ba–Rh": 3.41, "Ba–Ta": 3.54, "Ba–Ba": 3.94}, "lowest_mixture_of_other_formulas": [{"formula": "Ba5Ta4O15", "space_group": "P-3m1", "share_of_atoms": 0.6, "formation_energy_eV_per_atom": -3.315, "structure_is_from": "the Materials Project"}, {"formula": "Ba9Rh8O24", "space_group": "R-3c", "share_of_atoms": 0.325, "formation_energy_eV_per_atom": -1.952, "structure_is_from": "the Materials Project"}, {"formula": "Ba3Rh14O28", "space_group": "P-1", "share_of_atoms": 0.056, "formation_energy_eV_per_atom": -1.303, "structure_is_from": "the Materials Project"}, {"formula": "Rh", "share_of_atoms": 0.019}], "energy_above_that_mixture_meV_per_atom": -56}, "notes_on_the_results": {"notes": ["Through its 12 O, Ba1 shares faces with 6 Ba, 2 Rh and 6 Ta, and corners with 12 Ba. Through its 12 O, Ba2 shares faces with 6 Ba, 6 Rh and 2 Ta, and corners with 12 Ba. Through its 12 O, Ba3 shares faces with 7 Ba, 3 Rh and 4 Ta, and corners with 9 Ba and 3 Rh. Through its 6 O, Rh shares faces with 7 Ba and 1 Rh, and corners with 3 Ba and 3 Ta. Through its 6 O, Ta shares faces with 8 Ba, and corners with 3 Rh and 3 Ta (Ta–O–Ta 180°).", "The relaxed crystal is itself among the listed phases, one built by analogy with a form of Ba₂CrTaO₆.", "No moments survive from a start with parallel spins.", "The band gap is direct, at M."]}, "run_times": {"relaxation_and_ground_state": ["The learned potential PET-MAD, first guess at the structure, which DFT may not use (40 atoms): 14 s on 4 vCPUs (AMD EPYC).", "r²SCAN single point, 2 runs (40 atoms): 14 s (98 k-points) and 18 s (32 k-points, spin-polarised) on 16 vCPUs (AMD EPYC).", "r²SCAN single point (40 atoms, 16 k-points): 14 s on 4 vCPUs (AMD EPYC).", "r²SCAN relaxation (40 atoms, 32 k-points, 6 steps): 17 s on 16 vCPUs (AMD EPYC).", "r²SCAN single point with band energies, 2 runs (40 atoms, 32 k-points): 25 s (bands at 41 k-points) and 28 s (bands at 17 k-points) on 16 vCPUs.", "r²SCAN+SOC single point with band energies (40 atoms, 16 k-points, bands at 9 k-points): 28 s on 16 vCPUs (AMD EPYC).", "Together these used 37 vCPU-minutes."]}}